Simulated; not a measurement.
{"formula": "Mg2GeO4", "space_group": "Imma", "property": "point defect", "of": {"defect": "interstitial H"}, "method": {"name": "HSE06 supercell at one k-point, with the atoms held where r²SCAN left them after a search in PBEsol, and corrected for its size", "program": "VASP 6.6.1, with our DFT code for the band gap and the permittivities, and pydefect 0.10.1 for the correction"}, "notes": ["Charges from +1 to −1 were calculated, in a supercell of 84 atoms whose images lie 10.2 Å apart. There, at one mean-value k-point, away from Γ, VASP relaxed twelve defect structures with PBEsol, and then, with r²SCAN, the best at each charge that the defect held. A relaxation stops, often at its first step in the second functional, once it is predicted to gain under 4 meV more in the first or 8 meV in the second, and that gain is counted. One that runs out of steps may have up to 50 meV left. The size correction (after Kumagai and Oba) uses a static permittivity of 7.1 to 12.8 by axis.", "Only its likeliest places were calculated, so a lower one may have been missed. Only the nearest neighbours are listed, so longer bonds may be left out.", "The remaining notes are on the crystal's structure and ground state.", "The gap in r²SCAN is typically 20 to 30% too narrow, by our tests."], "caution": "Some of these results are doubtful; see the notes after them.", "values": {"host_band_gap_eV": 4.93, "stable_charges": null, "transition_levels": [{"charges": "+1/-1", "above_valence_band_eV": null, "below_conduction_band_eV": null}]}, "structure": {"cell": {"a": 5.891, "b": 5.871, "c": 8.355}, "sites": [["Mg", "4c", 0.25, 0.25, 0.25], ["Mg", "4e", 0, 0.25, 0.6396], ["Ge", "4a", 0, 0, 0], ["O", "8h", 0, 0.0141, 0.2208], ["O", "8i", 0.2221, 0.25, 0.0007]], "relaxed_in": "r²SCAN", "starting_structure": "a guess, made by putting other elements into another crystal's structure, and relaxing or resizing it with learned potentials"}, "ground_state": {"method": "r²SCAN", "program": "our DFT code", "energy_above_hull_meV_per_atom": 52, "magnetic_order": "none"}, "notes_on_the_results": {"notes": ["VASP then ran HSE06 on three of the defect's structures and on the perfect cell, with the atoms held. Those are the states that were stable in r²SCAN or might become so, and the hybrid hasn't tested any other charge. The valence-band top is the perfect cell's highest level, moved by r²SCAN's step from its k-point to the true top, and the gap of 4.9 eV is HSE06's by our DFT code.", "As the Fermi level rises through the gap, the defect's charge seems to go from +1 to −1. (+1/−1) isn't settled: at a charge of 0, the study in r²SCAN, with self-interaction taken out, traps its electron, and the hybrid binds it less than that study does, and by under 0.6 eV if at all, on a structure from that study. Whatever that state's energy, the charges +1 and −1 cross 4.45 eV above the valence-band top and 0.47 eV below the conduction-band bottom, so the donor level is at least that deep. The charge of −1 may not be stable at all, since the state at a charge of 0 may lie lower.", "Counting from the valence-band top, the study from r²SCAN's energies, in the same gap, has (+1/0) at 4.27 eV; (0/−1) unsettled at 4.56 eV. That study's energy at a charge of 0 isn't plain r²SCAN's, whose self-interaction tends to spread a carrier. The trapped electron's energy is taken from its orbital, as calculated in the same structure without that carrier. Not all of that study's levels are settled.", "At a charge of +1, it has 1 O at 1.02 Å. At a charge of −1, it has 1 O at 1.02 Å, and one O atom has moved 0.8 Å away from it.", "With self-interaction taken out, the study in r²SCAN traps an electron 0.65 eV from the conduction-band bottom, at a charge of 0. Methods can differ by half an eV or more on such a carrier, even on one structure.", "These further numbers aren't settled. A state at a charge of 0 isn't counted, since a carrier is bound less than in r²SCAN with its self-interaction taken out. If it is counted, then by HSE06's own states, at +1, 0 and −1, (+1/0) lies 0.11 eV inside the conduction band.", "HSE06 often makes so wide a gap too narrow, by a few tenths of an eV or, in the widest, by over 2 eV, so levels may lie further from one edge or both than is given, and one just inside the true gap may be missed.", "The remaining notes are on the crystal's structure and ground state.", "The crystal lies 52 meV per atom above another structure of this formula, a measured one (COD 9010486) in space group Fd-3m."], "on_the_method": {"known_error": "This sort of defect wasn't checked systematically, but donors' levels deeper than 0.1 eV were 0.3 eV from measured ones on average, and anion vacancies' 0.5 eV."}}, "run_times": {"this_property": ["Our DFT code, r²SCAN single point (14 atoms, 72 k-points): 4 s on 4 vCPUs (AMD EPYC).", "Our DFT code, HSE06 single point with band energies (14 atoms, 48 k-points, bands at 2 k-points): 36 s on 16 vCPUs (AMD EPYC).", "Our DFT code, r²SCAN single point with band energies (14 atoms, 5×5×5 k-mesh, bands at 4 k-points): 5 s on 4 vCPUs (AMD EPYC).", "Our DFT code, r²SCAN DFPT Γ-point phonons, permittivity and Born charges with their ground state (14 atoms, 72 k-points, further k-points of its own for the field's response): 20 s on 16 vCPUs (AMD EPYC).", "pydefect, finite-size charge corrections, 18 runs: 2 to 3 s each on 4 vCPUs, summing to 39 s.", "Its runs, timed or not, include those on the perfect crystal, and the semilocal search for the defect's structures."]}}